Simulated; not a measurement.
{"formula": "Ba2SiO4", "space_group": "Pnma", "property": "relaxed structure and ground state", "method": {"name": "revPBE+D3", "program": "dft", "in_general": "The crystal is relaxed with density functional theory in a plane-wave PAW code, using revPBE+D3, with spin. That is revPBE, a GGA functional, with the D3(BJ) correction for dispersion forces. DFT starts from a learned potential's guess (PET-MAD or PET-OMat) where that lies near the starting structure, and from the starting structure too where the guess goes far. A few collinear magnetic orders are tried wherever a moment survives, and the relaxation keeps the starting symmetry unless such an order lowers it. All this is at 0 K, for perfectly ordered crystals, without zero-point energy, spin–orbit coupling or a Hubbard U."}, "values": {"volume_Å3_per_atom": 16.06, "density_g_per_cm3": 5.42, "formation_energy_eV_per_atom": -3.021, "band_gap_eV": 4.99, "least_direct_gap_eV": 4.99, "magnetic_order": "none"}, "structure": {"cell": {"a": 7.516, "b": 5.816, "c": 10.287}, "sites": [["Ba", "4c", 0.0078, 0.25, 0.1943], ["Ba", "4c", 0.3392, 0.25, 0.9166], ["Si", "4c", 0.273, 0.25, 0.5794], ["O", "4c", 0.1931, 0.25, 0.4284], ["O", "4c", 0.4916, 0.25, 0.5832], ["O", "8d", 0.1931, 0.0175, 0.6505]], "relaxed_in": "revPBE+D3", "starting_structure": "a calculated one from the Materials Project", "before_relaxation": {"space_group": "Pnma", "cell": {"a": 7.559, "b": 5.828, "c": 10.284}, "sites": [["Ba", "4c", 0.0081, 0.25, 0.1937], ["Ba", "4c", 0.3398, 0.25, 0.9149], ["Si", "4c", 0.2717, 0.25, 0.5801], ["O", "4c", 0.1927, 0.25, 0.4303], ["O", "4c", 0.4873, 0.25, 0.5839], ["O", "8d", 0.1935, 0.0198, 0.6509]]}}, "notes_on_the_results": {"notes": ["Relaxed Ba₂SiO₄: space group Pnma, 28 atoms in the primitive cell, 16.06 Å³ per atom, 5.42 g/cm³", "Neighbours: Ba1 has 9 O at 2.68 to 3.12 Å. Ba2 has 10 O at 2.61 to 3.24 Å and 1 Si at 3.26 Å [1 more O at 3.62 Å]. Si has 4 O (1 at 1.64, 2 at 1.65 and 1 at 1.67 Å) [SiO₄ tetrahedron, angles 106 to 112°]. O1 has 1 Si at 1.67 Å and 5 Ba at 2.68 to 3.10 Å. O2 has 1 Si at 1.64 Å and 4 Ba (1 at 2.61, 1 at 2.86 and 2 at 3.12 Å). O3 has 1 Si at 1.65 Å and 5 Ba at 2.69 to 3.24 Å. The shortest Ba–Ba distance is 3.79 Å.", "Formation energy: −3.021 eV per atom, from bcc Ba (space group Im-3m), Si (space group Fd-3m) and O₂ molecules.", "Magnetism: no moments survive from a start with parallel spins.", "Band gap (revPBE+D3): 4.99 eV, direct, at Γ."]}, "run_times": {"this_calculation": ["revPBE+D3 single point, 2 runs (28 atoms): 38 s (90 k-points) and 63 s (24 k-points, spin-polarised) on 4 vCPUs (Intel Xeon).", "revPBE+D3 relaxation (28 atoms, 24 k-points, 6 steps): 86 s on 4 vCPUs (Intel Xeon).", "revPBE+D3 single point with band energies (28 atoms, 24 k-points, bands at 57 k-points): 8 s on 16 vCPUs (AMD EPYC).", "revPBE+D3 single point with band energies (28 atoms, 24 k-points, bands at 14 k-points): 29 s on 4 vCPUs (Intel Xeon).", "s-dftd3, D3 dispersion energies at several volumes (28 atoms): 1 s on 4 vCPUs (AMD EPYC).", "Together these used 17 vCPU-minutes."]}}